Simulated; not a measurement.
{"formula": "CaMoB3", "space_group": "P2_1/m", "property": "relaxed structure and formation energy", "method": {"name": "r²SCAN", "program": "dft", "known_error": "On alloys and other crystals with few anions or none in our tests, it missed measured formation enthalpies by 0.05 eV per atom and volumes by 1.5% on average. Its competing phases and elements may have used one too. Put on one zero, their energies agreed within 0.13 meV per atom in nine of ten, but about one magnetic run in fifty ended in another state."}, "notes": ["A learned potential took the relaxation's first steps, and DFT finished it. No distortion of lower symmetry was looked for, except any that an order of spins or orbitals brings, so the crystal may be unstable against one.", "The hull is built from a list of measured and predicted phases of these elements, in the same method. Most of those were relaxed by a learned potential and then loosely by DFT, which in a few left the potential's cell as it was.", "In our tests the cohesive energies of 22 transition metals missed by 0.4 eV per atom on average, and a compound carries its elements' errors in proportion.", "The states at the Fermi level are averaged over about 0.1 eV.", "A label such as B1 counts that element's sites, in the structure's order.", "The formation energy is relative to fcc Ca, bcc Mo and α-rhombohedral B.", "Our list of phases has no other structure of this formula, so none was compared."], "structure": {"cell": {"a": 5.482, "b": 3.1, "c": 6.95, "beta": 102.84}, "sites": [["Ca", "2e", 0.1693, 0.25, 0.207], ["Mo", "2e", 0.315, 0.25, 0.7157], ["B", "2e", 0.566, 0.25, 0.033], ["B", "2e", 0.5885, 0.25, 0.5077], ["B", "2e", 0.9165, 0.25, 0.5085]], "relaxed_in": "r²SCAN", "before_relaxation": {"source": "a calculated one, made by putting other elements into a structure from the Materials Project or the Crystallography Open Database and relaxing it with the learned potential PET-OMat", "space_group": "P2_1/m", "cell": {"a": 5.481, "b": 3.111, "c": 6.939, "beta": 102.37}, "sites": [["Ca", "2e", 0.1706, 0.25, 0.2073], ["Mo", "2e", 0.3155, 0.25, 0.7167], ["B", "2e", 0.5652, 0.25, 0.0298], ["B", "2e", 0.5885, 0.25, 0.5071], ["B", "2e", 0.9164, 0.25, 0.507]]}}, "values": {"formation_energy_eV_per_atom": -0.439, "energy_above_hull_meV_per_atom": 4, "cohesive_energy_eV_per_atom": 5.7, "band_gap_eV": 0.0, "states_at_fermi_level_per_eV_per_atom": 0.24, "unenhanced_sommerfeld_coefficient_mJ_per_K2_per_mol_of_atoms": 0.57, "density_g_per_cm3": 4.86, "volume_Å3_per_atom": 11.51, "magnetic_order": "none", "dimensions_of_bonding": 3, "is_polar": false, "nearest_neighbours_Å": {"B–B": 1.73, "Mo–B": 2.3, "Ca–B": 2.63}, "neighbours": {"Ca": "10 B (9 at 2.63 to 2.89 and 1 at 3.26 Å), 2 Ca at 3.10 Å and 4 Mo (2 at 3.16 and 2 at 3.22 Å)", "Mo": "9 B at 2.30 to 2.36 Å, 2 Mo at 3.10 Å and 4 Ca (2 at 3.16 and 2 at 3.22 Å)", "B1": "2 B at 1.73 Å (127° apart), 3 Mo (2 at 2.32 and 1 at 2.33 Å) and 4 Ca (1 at 2.71, 2 at 2.89 and 1 at 3.26 Å)", "B2": "3 B (1 at 1.80 and 2 at 1.82 Å), 3 Mo (1 at 2.30 and 2 at 2.34 Å) and 3 Ca (2 at 2.63 and 1 at 2.74 Å)", "B3": "3 B (1 at 1.80 and 2 at 1.82 Å), 3 Mo (1 at 2.33 and 2 at 2.36 Å) and 3 Ca (2 at 2.64 and 1 at 2.76 Å)"}, "lowest_mixture_of_other_formulas": [{"formula": "CaB4", "space_group": "P4/mbm", "share_of_atoms": 0.5, "formation_energy_eV_per_atom": -0.466, "structure_is_from": "the Materials Project"}, {"formula": "MoB", "space_group": "I4_1/amd", "share_of_atoms": 0.4, "formation_energy_eV_per_atom": -0.525, "structure_is_from": "the Materials Project"}, {"formula": "Ca", "share_of_atoms": 0.1}], "energy_above_that_mixture_meV_per_atom": 4}, "notes_on_the_results": {"notes": ["No lower state came from starting with parallel or opposed spins.", "Its electrons could fill whole bands, but these overlap the next by at least 1.25 eV."]}, "run_times": {"relaxation_and_ground_state": ["The learned potential PET-MAD, first guess at the structure, which DFT may not use (10 atoms): 14 s on 4 vCPUs (AMD EPYC).", "r²SCAN single point, 4 runs (10 atoms): from 11 s (280 k-points, light settings) to 16 s (80 k-points, spin-polarised) on 4 vCPUs (AMD EPYC), summing to 54 s.", "r²SCAN single point, 8 runs: from 8 s to 21 s (both of those: 10 atoms, 280 k-points, spin-polarised, light settings) on 16 vCPUs (AMD EPYC), summing to 1.7 min.", "r²SCAN relaxation (10 atoms, 320 k-points, 6 steps): 10 s on 16 vCPUs (AMD EPYC).", "r²SCAN single point with band energies (10 atoms, 360 k-points, bands at 516 k-points): 18 s on 16 vCPUs (AMD EPYC).", "Together these used 39 vCPU-minutes."]}}